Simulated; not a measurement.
{"material": "amorphous Si₆₁Sr₂₁Ge₁₈ oxide", "family": "silicate glasses and oxynitrides", "design": {"base": "Si", "second": "Ge", "second_percent": 18, "third": "Sr", "third_percent": 21, "fourth": null, "fourth_percent": 0, "nitrogen": 0}, "nominal_atomic_percent": {"Ge": 6.45, "O": 64.16, "Si": 21.86, "Sr": 7.53}, "method": "One cell of this glass, which learned potentials quenched from the melt and DFT then relaxed. One cell's values scatter about the glass's. Springs kept the hot anions from pairing. So fast a quench leaves more disorder than a real glass has, and the composition may really crystallise or unmix. VASP then calculated the cells in r²SCAN+rVV10 at one k-point, without spin. A cell counts as relaxed if no force is over 0.15 eV/Å. A learned potential proposes how the ions follow a strain or a field, and directions in which it slides are pinned. That can leave one cell's modulus a fifth too high. The moduli are Voigt's averages, an upper bound. Neighbours are counted within 1.32 times the cation's usual distance to its three nearest anions, and their means are over the cations. The mean bond length averages each kind of bond's median. The formation energy is from the elements' crystals and molecules, whose runs had their own cutoff and k-meshes, with no correction. The electrons' responses are plain r²SCAN's. The spectrum is of independent electrons on a finer mesh, with the empty bands raised by HSE06's shift. Tauc's line is fitted where α is 30,000 to 200,000 per cm, and no gap is given where it ends well below the cells' lowest transitions. The index is at 633 nm, from ε∞ in a finite field, with that spectrum's dispersion.", "check_against_measurements": {"summary": "Against measurements on dense films and bulk glasses of oxides and oxynitrides, this method's mean error, and its root-mean-square error in a change, were: density 1% low and 5% (45 cases); Young's modulus 18% low and 21% (29 cases); index 1% high and 3% (34 cases); dielectric constant κ 3% low and 37% (76 cases); Tauc gap 13% low and 23% (31 cases, and 1 with no value). Over amorphous materials of all sorts, they were 1% high and 2% for 50 bond lengths, and 1% high and 13% for 53 coordination numbers. No formation energy or thermal conductivity was compared.", "properties": {"density": {"bar": "met", "least_change_taken_as_resolved": "12%"}, "Young's modulus": {"bar": "missed, with an error in a change of 21% (23% among films), against a bar of 11% and 64% for predicting no change", "least_change_taken_as_resolved": "26%"}, "refractive index": {"bar": "missed, with an error in a change of 4.1% among films, against a bar of 3.5% and 19% for predicting no change", "least_change_taken_as_resolved": "7%"}, "dielectric constant κ": {"bar": "missed, with an error in a change of 37% (45% among films), against a bar of 15% and 90% for predicting no change", "least_change_taken_as_resolved": "57%"}, "Tauc gap": {"bar": "missed, with an error in a change of 23%, against a bar of 9% and 39% for predicting no change", "least_change_taken_as_resolved": "26%"}, "mean bond length": {"bar": "missed, with an error in a change of 2.7% among films, against a bar of 2% and 22% for predicting no change", "least_change_taken_as_resolved": "4%"}, "mean coordination number": {"bar": "missed, with an error in a change of 13% (15% among films), against a bar of 10% and 69% for predicting no change", "least_change_taken_as_resolved": "17%"}}}, "atoms_in_the_cell": {"Ge": 7, "O": 65, "Si": 22, "Sr": 7}, "density_g_per_cm3": 3.016, "youngs_modulus_gpa": 56.357, "mean_coordination": 4.472, "mean_bond_length_angstrom": 1.911, "formation_energy_ev_per_atom": -2.782, "static_dielectric_constant": 6.186, "refractive_index": 1.562, "tauc_gap_ev": 5.347, "bulk_modulus_gpa": 40.638, "shear_modulus_gpa": 22.208, "electronic_dielectric_constant": 2.404, "hse06_gap_between_levels_at_gamma_ev": 4.982, "failures": [], "structure_from_the_learned_potential": {"cubic_cell_side_angstrom": 11.572, "positions_angstrom": {"Ge": [[8.589, 3.212, 2.938], [7.05, 8.841, 2.609], [4.239, 0.309, 5.571], [8.593, 6.236, 1.87], [3.32, 3.151, 5.25], [9.209, 4.448, 10.86], [0.079, 11.011, 9.238]], "O": [[10.402, 9.783, 9.041], [7.758, 1.512, 8.52], [3.145, 2.139, 2.236], [8.405, 5.717, 0.178], [11.051, 1.012, 8.777], [4.662, 10.682, 1.416], [7.941, 10.504, 8.387], [5.316, 8.923, 10.967], [3.735, 3.312, 6.945], [0.383, 11.097, 10.986], [0.152, 11.278, 2.077], [8.268, 9.016, 10.541], [2.957, 10.687, 6.035], [4.47, 5.225, 1.919], [3.408, 1.352, 8.822], [0.328, 6.126, 3.934], [11.031, 8.62, 3.854], [5.507, 6.476, 4.129], [8.42, 5.048, 3.131], [11.215, 1.268, 6.157], [2.972, 6.042, 4.098], [7.296, 10.046, 1.354], [1.351, 2.636, 7.892], [8.596, 7.871, 8.353], [8.028, 3.291, 10.366], [7.569, 2.781, 1.657], [9.823, 10.689, 4.9], [0.87, 2.37, 1.076], [1.609, 4.443, 2.474], [10.213, 1.216, 0.497], [5.757, 3.323, 9.102], [2.796, 6.516, 0.264], [5.573, 9.219, 3.417], [9.778, 10.2, 0.641], [3.795, 7.663, 2.327], [7.956, 11.549, 10.793], [3.665, 11.145, 10.736], [2.918, 1.451, 5.115], [10.542, 3.852, 0.17], [8.372, 8.747, 3.699], [8.041, 2.694, 4.499], [4.755, 3.635, 4.452], [1.403, 10.514, 8.237], [10.31, 2.882, 2.623], [5.605, 0.648, 6.497], [1.761, 4.002, 5.054], [5.208, 5.861, 8.443], [10.452, 3.329, 7.588], [4.928, 5.164, 10.892], [2.798, 9.143, 0.426], [10.18, 6.936, 2.001], [2.715, 8.315, 7.173], [7.948, 3.979, 7.767], [3.258, 3.994, 9.259], [1.105, 7.731, 1.948], [4.927, 0.051, 3.897], [9.504, 5.82, 6.852], [2.882, 3.878, 0.308], [9.495, 8.273, 5.966], [5.767, 0.275, 9.5], [4.018, 10.319, 8.33], [7.133, 6.93, 6.39], [9.739, 5.183, 9.367], [7.208, 7.323, 1.723], [2.836, 10.232, 3.212]], "Si": [[4.208, 0.031, 9.263], [10.83, 2.567, 1.12], [2.717, 9.852, 7.449], [10.917, 11.329, 0.723], [4.404, 10.327, 3.023], [4.248, 9.855, 0.032], [9.5, 4.578, 7.872], [2.571, 7.781, 1.273], [8.273, 10.222, 0.103], [11.449, 7.347, 2.94], [3.751, 5.221, 0.448], [11.465, 2.026, 7.516], [8.878, 9.303, 9.029], [2.909, 2.784, 8.231], [4.294, 6.324, 3.151], [7.328, 0.145, 9.305], [8.616, 7.227, 6.817], [9.657, 9.152, 4.606], [2.171, 3.207, 1.601], [4.757, 4.62, 9.315], [7.318, 3.031, 8.942], [1.625, 5.154, 3.924]], "Sr": [[4.6, 7.138, 6.426], [6.843, 4.773, 5.258], [0.773, 11.275, 4.518], [6.558, 7.111, 10.312], [5.499, 2.17, 2.677], [2.276, 0.115, 1.194], [8.608, 0.861, 5.989]]}}, "structure_relaxed_by_dft": {"cubic_cell_side_angstrom": 11.524, "positions_angstrom": {"Ge": [[8.605, 3.26, 2.964], [6.997, 8.779, 2.665], [4.235, 0.313, 5.544], [8.525, 6.233, 1.904], [3.29, 3.11, 5.134], [9.063, 4.378, 10.887], [0.094, 10.966, 9.262]], "O": [[10.369, 9.738, 9.047], [7.745, 1.5, 8.489], [3.127, 2.133, 2.228], [8.29, 5.677, 0.231], [11.027, 1.028, 8.831], [4.659, 10.596, 1.44], [7.895, 10.443, 8.401], [5.338, 8.929, 10.888], [3.732, 3.279, 6.828], [0.39, 11.034, 11.012], [0.153, 11.234, 2.147], [8.239, 8.956, 10.556], [2.993, 10.612, 6.034], [4.49, 5.18, 1.841], [3.406, 1.406, 8.798], [0.292, 6.078, 3.863], [10.988, 8.583, 3.818], [5.487, 6.416, 4.093], [8.432, 5.086, 3.219], [11.066, 1.217, 6.191], [2.943, 5.99, 3.987], [7.275, 10.019, 1.442], [1.35, 2.591, 7.782], [8.551, 7.833, 8.344], [7.846, 3.273, 10.343], [7.644, 2.924, 1.598], [9.705, 10.651, 4.807], [0.867, 2.331, 1.012], [1.591, 4.444, 2.345], [10.132, 1.178, 0.564], [5.677, 3.322, 8.941], [2.772, 6.455, 0.223], [5.545, 9.185, 3.521], [9.742, 10.118, 0.709], [3.828, 7.619, 2.254], [7.927, 11.49, 10.803], [3.663, 11.155, 10.737], [2.873, 1.404, 5.085], [10.453, 3.802, 0.173], [8.331, 8.563, 3.733], [7.973, 2.674, 4.469], [4.735, 3.565, 4.327], [1.402, 10.5, 8.218], [10.325, 2.883, 2.662], [5.614, 0.641, 6.469], [1.722, 3.934, 4.924], [5.22, 5.888, 8.297], [10.427, 3.335, 7.638], [4.91, 5.167, 10.746], [2.799, 9.099, 0.385], [10.123, 6.936, 1.929], [2.736, 8.272, 7.226], [7.916, 3.962, 7.718], [3.205, 4.069, 9.104], [1.114, 7.697, 1.912], [4.925, 0.095, 3.861], [9.529, 5.811, 6.872], [2.928, 3.802, 0.232], [9.536, 8.277, 5.993], [5.756, 0.338, 9.508], [4.023, 10.315, 8.339], [7.175, 6.918, 6.302], [9.587, 5.16, 9.404], [7.116, 7.297, 1.719], [2.831, 10.16, 3.248]], "Si": [[4.198, 0.088, 9.259], [10.78, 2.539, 1.138], [2.726, 9.814, 7.468], [10.867, 11.258, 0.793], [4.394, 10.285, 3.049], [4.249, 9.823, 0.026], [9.461, 4.574, 7.893], [2.573, 7.731, 1.225], [8.237, 10.159, 0.167], [11.391, 7.319, 2.883], [3.754, 5.175, 0.375], [11.385, 2.003, 7.524], [8.847, 9.25, 9.043], [2.893, 2.801, 8.13], [4.291, 6.267, 3.086], [7.312, 0.153, 9.309], [8.64, 7.206, 6.799], [9.617, 9.093, 4.586], [2.167, 3.177, 1.525], [4.722, 4.656, 9.159], [7.244, 3.015, 8.87], [1.59, 5.111, 3.82]], "Sr": [[4.697, 7.309, 6.34], [6.75, 4.705, 5.298], [0.734, 11.214, 4.57], [6.565, 7.068, 10.276], [5.526, 2.185, 2.513], [2.267, 0.079, 1.254], [8.483, 0.823, 5.951]]}}, "run_times": ["melt and quench on the learned potential PET-MAD-S 1.6 (with VASP's single points, to correct its pressure), 6 runs (100 to 101 atoms): 5,412 to 9,518 s each on 4 vCPUs (AMD EPYC).", "r²SCAN+rVV10 relaxation in VASP, 6 runs (100 to 101 atoms): 281 to 3,084 s each on 16 vCPUs (AMD EPYC, Intel Xeon).", "r²SCAN response to a field in VASP, 4 runs (100 to 101 atoms): 821 to 1,958 s each on 16 vCPUs (AMD EPYC, Intel Xeon).", "r²SCAN+rVV10 force constants in VASP, 4 runs (100 to 101 atoms): 883 to 1,599 s each on 16 vCPUs (AMD EPYC, Intel Xeon).", "r²SCAN+rVV10 elastic constants in VASP, 5 runs (100 to 101 atoms): 788 to 1,385 s each on 16 vCPUs (AMD EPYC).", "HSE06 levels in VASP, 4 runs (100 to 101 atoms): 141 to 215 s each on 16 vCPUs (AMD EPYC).", "r²SCAN optical spectrum in VASP, 4 runs (100 to 101 atoms): 395 to 768 s each on 16 vCPUs (AMD EPYC).", "r²SCAN response to a field in VASP (again, by damped steps, as the Born charges had missed their sum rule), 3 runs (100 to 101 atoms): 2,199 to 8,484 s each on 16 vCPUs (AMD EPYC).", "r²SCAN+rVV10 elastic constants in VASP, with no result: 982 s on 16 vCPUs (AMD EPYC)."]}